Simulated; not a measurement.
{"formula": "La3Pd4Zn4", "space_group": "C2/m", "property": "optical response and colour of a metal", "method": {"name": "r²SCAN", "program": "dft", "known_error": "In our tests on 21 metals, its reflectance near 633 nm missed the measured one by 4 percentage points in the median, but by 19 to 28 in copper, TiN and AuAl₂, and in an earlier test by 38 in VN."}, "notes": ["The spectrum is that of independent particles, without local fields or spin–orbit coupling. The free electrons' damping isn't calculated, but taken as 0.1 eV. The transitions between bands are smeared by 0.1 eV, and their lifetimes, which would smooth peaks and dips, are left out.", "A reflectance is a flat surface's at normal incidence, and the colour is that of its mirror reflection in daylight. They and ε are means over polarisations. The film is free-standing and has that mean ε, and the sunlight is AM1.5G. The sphere is far smaller than the wavelength, and a value for a range is a mean over photon energy. The dip is the lowest clear local minimum from 390 to 750 nm, and its place is only rough.", "r²SCAN misplaces the f levels of La, so the transitions from or to them are unreliable.", "The lowest plasmon is taken as the first energy at which ε₁ rises through zero with an ε₂ under 2, or under 5 if that zero is sharp. The strongest peak of energy loss can lie far higher. Over 8 eV ε₁ often grazes zero, so the plasmon can be many eV wide, and another zero could have counted. Its energy hasn't been tested against measurement."], "caution": "The crystal's structure or ground state is in some doubt; see the notes after the results.", "structure": {"cell": {"a": 26.993, "b": 4.028, "c": 4.334, "beta": 96.97}, "sites": [["La", "2a", 0, 0, 0], ["La", "4i", 0.1475, 0, 0.6685], ["Pd", "4i", 0.306, 0, 0.7903], ["Pd", "4i", 0.4494, 0, 0.4138], ["Zn", "4i", 0.2516, 0, 0.2492], ["Zn", "4i", 0.4014, 0, 0.8762]], "relaxed_in": "r²SCAN", "starting_structure": "a calculated one from the Alexandria database"}, "values": {"unscreened_plasma_energy_of_free_electrons_eV": 3.86, "least_unscreened_plasma_energy_over_polarisations_eV": 3.28, "polarisation_of_plasmon_and_onset": "in the direction in which the crystal conducts best", "lowest_plasmon_eV": 11.11, "interband_onset_eV": null, "reflectance_percent": {"450 nm": 46, "550 nm": 52, "633 nm": 64, "650 nm": 65}, "permittivity_at_633_nm": {"ε1": -8.6, "ε2": 12}, "dip_in_reflectance": {"wavelength_nm": 390, "reflectance_percent": 43}, "interband_ε2": {"0.5 eV": 90, "0.75 eV": 53, "1 eV": 40, "1.25 eV": 28, "1.5 eV": 21, "2 eV": 11, "3 eV": 9.3, "5 eV": 4.6}, "plasmonic_quality_−ε1/ε2_at_633_nm": 0.73, "colour_CIELAB": {"L*": 79, "a*": 5, "b*": 8, "C*": 9}, "sunlight_absorbed_by_an_opaque_piece_percent": 36, "daylight_through_a_10_nm_film_percent": 37, "width_of_hyperbolic_range_eV": 0.0, "absorption_of_a_small_sphere_in_water_um2_per_um3": {"400 to 700 nm": 24, "700 to 1350 nm": 4.9}, "mean_interband_ε2_from_800_to_2500_nm": 42}, "ground_state": {"method": "r²SCAN", "program": "dft", "energy_above_hull_meV_per_atom": 39, "magnetic_order": "none"}, "notes_on_the_results": {"notes": ["The free electrons' plasma energy is 3.86 eV (4.4 at 3° from c, 3.8 along b and 3.3 nearly perpendicular to the bc plane). The plasmon is given for light polarised in the direction in which the crystal conducts best. With the transitions between bands, the lowest plasmon lies at 11.11 eV, where that polarisation's ε₁ rises through zero and ε₂, with the free electrons' part, is 1.2.", "For light polarised in the direction in which the crystal conducts best, the ε₂ of the transitions between bands is already over 1 at 0.3 eV, the lowest energy that is looked at, so no onset is given. A clear window, in which it stays under 1 just above the plasmon, is looked for only where the plasmon lies under 5 eV.", "At 633 nm, by axis, ε is −11 + 13i at 32° from c, −9.7 + 9.7i at 39° from a and −5.3 + 13i along b. Depending on the polarisation, the reflectance runs from 57 to 68%, a contrast of 12 points by the unrounded values.", "The absorption of a small sphere of it in water has no strong, clear peak between 0.5 and 5 eV, but rises to 105 μm² per μm³ by 5 eV. The sphere's plasmon needs ε₁ near −3.5 and a small ε₂.", "The remaining notes are on the crystal's structure and ground state.", "The crystal lies 39 meV per atom above another structure of this formula, one from the Materials Project in space group Immm."]}, "run_times": {"this_property": ["r²SCAN single point with independent-particle optics (11 atoms, 288 k-points, 204 bands, k·p interpolation between the k-points): 1.8 min on 16 vCPUs (Intel Xeon)."]}}